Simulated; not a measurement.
{"formula": "SnGeO4", "space_group": "Cmmm", "property": "point defect", "of": {"defect": "Al on Sn's site"}, "method": {"name": "DD-RSH-CAM supercell at one k-point, with the atoms held where r²SCAN left them after a search in PBEsol, and corrected for its size", "program": "VASP 6.6.1, with our DFT code for the band gap and the permittivities, and pydefect 0.10.1 for the correction", "known_error": "Four deep acceptors' levels were 0.4 to 1.2 eV deeper than measured."}, "notes": ["Charges from +1 to −1 were calculated, in a supercell of 78 atoms whose images lie 9.7 Å apart. There, at one mean-value k-point, away from Γ, VASP relaxed six defect structures with PBEsol, and then, with r²SCAN, the best at each charge that the defect held. A relaxation stops, often at its first step in the second functional, once it is predicted to gain under 4 meV more in the first or 8 meV in the second, and that gain is counted. One that runs out of steps may have up to 50 meV left. The size correction (after Kumagai and Oba) uses a static permittivity of 11.7 to 13.8 by axis.", "VASP then ran DD-RSH-CAM on three of the defect's structures and on the perfect cell, with the atoms held. Those are the states that were stable in r²SCAN or might become so, and the hybrid hasn't tested any other charge. The valence-band top is the perfect cell's highest level, moved by r²SCAN's step from its k-point to the true top, and the gap of 4.3 eV is DD-RSH-CAM's by our DFT code. These values leave out spin–orbit coupling, which hardly changes the ground state's gap. DD-RSH-CAM's share of exact exchange falls from 100% at short range to 24% at long range, which is the inverse of the crystal's electronic permittivity, and is half way between at 0.3 Å.", "Only the nearest neighbours are listed, so longer bonds may be left out.", "In our tests on nine oxides of Zn, Cd or main-group metals, DD-RSH-CAM's gap was always wider than the measured one, by 0.7 eV on average. So this gap may be too wide, and levels may lie nearer one edge or both than is given.", "The remaining notes are on the crystal's structure and ground state.", "The gap of an oxide of Zn, Cd, In or tetravalent Sn in r²SCAN is often half the real one."], "caution": "Some of these results are doubtful; see the notes after them.", "structure": {"cell": {"a": 6.428, "b": 6.545, "c": 3.043}, "sites": [["Sn", "2a", 0, 0, 0], ["Ge", "2c", 0.5, 0, 0.5], ["O", "4h", 0.2084, 0, 0.5], ["O", "4i", 0, 0.3166, 0]], "relaxed_in": "r²SCAN", "starting_structure": "a calculated one from the Open Quantum Materials Database"}, "values": {"host_band_gap_eV": 4.27, "stable_charges": [0, -1], "further_charges_may_be_stable": true, "transition_levels": [{"charges": "0/-1", "above_valence_band_eV": 2.13, "below_conduction_band_eV": 2.14}]}, "ground_state": {"method": "r²SCAN", "program": "our DFT code", "energy_above_hull_meV_per_atom": 51, "magnetic_order": "none"}, "notes_on_the_results": {"notes": ["As the Fermi level rises through the gap, the defect's charge goes from 0 to −1. (0/−1) lies 2.13 eV above the valence-band top and 2.14 eV below the conduction-band bottom. No positive state was found to be stable in the gap (but no starting structure put a second hole into the first one's distortion).", "Counting from the valence-band top, the study from r²SCAN's energies, in HSE06's gap of 3.0 eV, has (0/−1) at 1.06 eV. That puts (0/−1) 1.91 eV below HSE06's conduction-band bottom. That study's energy at a charge of 0 isn't plain r²SCAN's, whose self-interaction tends to spread a carrier. The trapped hole's energy is taken from its orbital, as calculated in the same structure without that carrier.", "At a charge of −1, it has 6 O at 1.90 to 2.00 Å, where Sn had 6 O at 2.03 to 2.07 Å. At a charge of 0, with one unpaired electron and 86% of the atoms' spin on one O, it has 6 O at 1.88 to 2.13 Å, where Sn had 6 O at 2.03 to 2.07 Å.", "At a charge of 0, DD-RSH-CAM leaves a force of 1.0 eV/Å, net of any in the perfect cell, on an atom, so that state might gain up to some tenths of an eV by relaxing. With self-interaction taken out, the study in r²SCAN traps a hole 1.06 eV from the valence-band top, at a charge of 0. Methods can differ by half an eV or more on such a carrier, even on one structure."]}, "run_times": {"this_property": ["Our DFT code, r²SCAN DFPT permittivity and Born charges with their ground state (6 atoms, 216 k-points, further k-points of its own for the field's response): 43 s on 4 vCPUs (Intel Xeon 6975P-C).", "Our DFT code, RPA@r²SCAN dielectric matrix at one q-point with its ground state (6 atoms, 8 k-points, 575 empty bands, 150 eV screening cutoff): 9 s on 4 vCPUs (Intel Xeon).", "Our DFT code, DD-RSH-CAM single point (6 atoms, 128 k-points): 10 s on 16 vCPUs (AMD EPYC).", "Our DFT code, r²SCAN single point (6 atoms, 128 k-points): 4 s on 4 vCPUs (Intel Xeon 6975P-C).", "Our DFT code, HSE06 single point (6 atoms, 128 k-points): 8 s on 16 vCPUs (Intel Xeon).", "Our DFT code, r²SCAN single point with band energies (6 atoms, 432 k-points, bands at 4 k-points): 6 s on 4 vCPUs (Intel Xeon 6975P-C).", "Our DFT code, r²SCAN DFPT Γ-point phonons, permittivity and Born charges with their ground state (6 atoms, 216 k-points, further k-points of its own for the field's response): 48 s on 4 vCPUs (Intel Xeon 6975P-C).", "pydefect, finite-size charge corrections, 12 runs: 1 to 3 s each on 4 vCPUs, summing to 24 s.", "Its runs, timed or not, include those on the perfect crystal, and the semilocal search for the defect's structures."]}}